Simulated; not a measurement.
{"formula": "CePdSn", "space_group": "P-62m", "property": "orbital make-up of the electronic states", "method": {"name": "r²SCAN, with Löwdin's projections of the states", "program": "our DFT code", "known_error": "In our tests on 61 crystals, our DFT code and VASP agreed within 0.05 eV on a centre and 1 point on a share nine times in ten, but another choice of orbitals often changes a share by 10 to 60% of itself, and typically moves a centre by 0.1 eV, or by 0.3 for an early metal's d and 0.7 for a metal's p."}, "notes": ["Our DFT code projects the states on free atoms' orbitals, made orthogonal by Löwdin's method, and our own script averages over energy, so counts and shares are approximate.", "A shell's centre is the mean energy of the middle 80% of its filled states, over all its element's atoms, and its marks are the means around their 10% and 90% points. Its count includes its share of the bonds, so a formally empty shell has one too.", "Energies are from the Fermi level, and states are counted down to −12 eV, or −17 for Ce 5d, Sn 5s and Sn 5p. A shell may have gaps between its marks, so its centre is a mean and needn't be a level. Weight in a distant band can pull a mark far out, and the centre too.", "Densities of states are of both spins, and are converged to about 5%, except beside narrow peaks and in dips. Those at the Fermi level are averaged over about 0.1 eV, so beside a steep edge they take in its tail.", "The rest of the states lies in shells that aren't named, such as most elements' outer s, or in no orbital, as between the atoms. Most metals' empty p shells aren't projected on, so their neighbours' counts and shares take in part of that weight.", "The d shell of Ce is wide enough to take in part of the neighbours' states, so its weight in the filled states and at the Fermi level can be too high.", "These states are calculated without spin–orbit coupling, which would split Ce 4f and Sn 5p.", "The remaining notes are on the crystal's structure and ground state.", "r²SCAN leaves the 4f electron of trivalent Ce at the Fermi level, which can make an insulator a metal. A partly filled 4f shell has several states in r²SCAN, and a calculation can end in one that is up to 0.1 eV per atom above the lowest.", "r²SCAN can give a metal moments that are too large, or that the real one lacks, and can choose the wrong order."], "caution": "The crystal's structure or ground state is in some doubt; see the notes after the results.", "values": {"filled_shells": {"Ce 5d": {"electrons_per_atom": 2.1, "centre_eV": -2.54, "lower_mark_eV": -6.1, "upper_mark_eV": -0.5}, "Ce 4f": {"electrons_per_atom": 1.2, "centre_eV": -0.39, "lower_mark_eV": -1.9, "upper_mark_eV": -0.2}, "Pd 4d": {"electrons_per_atom": 9.2, "centre_eV": -3.65, "lower_mark_eV": -4.4, "upper_mark_eV": -2.6}, "Sn 5s": {"electrons_per_atom": 1.3, "centre_eV": -7.69, "lower_mark_eV": -9.4, "upper_mark_eV": -3.4}, "Sn 5p": {"electrons_per_atom": 2.7, "centre_eV": -2.73, "lower_mark_eV": -5.2, "upper_mark_eV": -0.8}}, "states_at_the_fermi_level_per_eV_per_atom": 0.31, "mean_states_per_eV_per_atom_in_ranges_from_the_fermi_level": {"−1.5 to 0 eV": 0.7, "−0.3 to 0 eV": 0.75, "0 to 0.3 eV": 0.4, "0 to 1.5 eV": 1.81}, "shares_at_the_fermi_level_percent": {"Ce 5d": 36, "Ce 4f": 21, "Sn 5p": 18, "Pd 4d": 9, "Sn 5s": 3, "the rest": 13}, "states_at_the_fermi_level_per_eV_per_atom_of_its_element": {"Ce 5d": 0.33, "Ce 4f": 0.19, "Pd 4d": 0.085, "Sn 5s": 0.026, "Sn 5p": 0.16}}, "structure": {"cell": {"a": 7.616, "c": 4.185}, "sites": [["Ce", "3f", 0.4157, 0, 0], ["Pd", "1a", 0, 0, 0], ["Pd", "2d", "1/3", "2/3", 0.5], ["Sn", "3g", 0.7512, 0, 0.5]], "relaxed_in": "r²SCAN", "starting_structure": "a calculated one from the Materials Project"}, "ground_state": {"method": "r²SCAN", "program": "our DFT code", "energy_above_hull_meV_per_atom": 0, "magnetic_order": "antiferromagnetic", "kind_of_order_is_decided_in_this_method": false}, "notes_on_the_results": {"notes": ["Within 1.5 eV of the Fermi level the density of states, per eV and atom and averaged over about 0.1 eV, is highest (5.12) at the upper end of that range. Within 1.5 eV of the Fermi level it is lowest (0.31) at the Fermi level.", "The remaining notes are on the crystal's structure and ground state.", "The magnetic order is undecided, since the lowest states are too close to rank with confidence."]}, "run_times": {"this_property": ["Our DFT code, r²SCAN single point with density of states (18 atoms, 180 k-points, 800-point k-mesh for the density of states, spin-polarised): 1.9 min on 16 vCPUs (AMD EPYC)."]}}